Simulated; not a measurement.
{"material": "Pbcn W₂C(010) on I4/mcm Ta₂Ni(101)", "family": "joints between two conductors", "design": {"substrate": "Ta2Ni", "film": "W2C", "fit": 1}, "method": "One abrupt interface between two stoichiometric slabs in vacuum, at 0 K, with the film strained to the substrate. Indices are on the axes of each space group's standard setting. Each crystal was relaxed beforehand in r²SCAN+rVV10 in VASP. The learned potential PET-MAD ranked its faces and endings, and with D3 chose the arrangement, and but for magnetic metals and some other magnets set the film's thinning and inner displacements and each slab's far face, which DFT holds as they are. r²SCAN+rVV10 in our DFT code (PAW, 480 eV, dipole correction) relaxed up to 6 Å on each side of the interface, and the same atoms of each slab alone, for up to three pairs of endings. The values are those of the pair with the highest work of separation less the cost of its two cuts, which is the potential's less what the bare slabs gain in DFT.", "check_against_measurements": {"summary": "The works were compared with published values for 30 pairs. The 6 pairs of solid elements, whose values rest on estimated surface energies, were 0.27 J/m² off (root mean square), but the 24 of a metal on a carbide, nitride or boride, mostly measured as liquid drops and then raised by 28% (the median by which the solid metals' calculated surface energies exceed their liquids' measured surface tensions), were 1.3 J/m² too high on average, and their differences hardly beat predicting none (1.15 against 1.26 J/m²). The work functions of 41 faces, nearly all of elements, were 0.31 eV off, and 0.11 eV too low on average. Works between other compounds, and the distance, are unchecked. About a fifth of the library was added after this comparison: most of its magnets, ordered alloys and semimetals, every crystal of over 24 atoms, and those with Pr, Nd or a noble gas.", "properties": {"work of separation": {"bar": "missed, with an error in a change of 1.18 J/m², against a bar of 0.45 and 1.44 for predicting no change", "least_change_taken_as_resolved": "1.45 J/m²"}, "contact potential": {"bar": "missed, with an error in a change of 0.41 eV, against a bar of 0.30 and 0.82 for predicting no change", "least_change_taken_as_resolved": "0.45 eV"}}}, "warnings": ["Nothing tests how far the two crystals would react in time, or whether this interface could be grown. Other faces, endings or oxygen contents can give very different values."], "substrate": {"formula": "Ta2Ni", "space_group": "I4/mcm", "lattice_lengths_A": [6.167, 6.167, 4.831], "face": "(101)", "cells_in_the_ending": 1, "outer_planes_before_relaxing": "Ta, Ni at 0.3 Å, Ta at 0.7 Å, Ta at 1.9 Å", "on_the_relaxed_bare_face": "each element's outermost atom lies at a depth of 0.0 Å for Ta and 0.1 Å for Ni", "bare_work_function_eV": 4.44}, "film": {"formula": "W2C", "space_group": "Pbcn", "lattice_lengths_A": [4.705, 6.063, 5.194], "face": "(010)", "cells_in_the_ending": 1, "outer_planes_before_relaxing": "W₂C, W₂C at 1.6 Å", "on_the_relaxed_bare_face": "each element's outermost atom lies at a depth of 0.0 Å for C and 0.3 Å for W", "note": "The lattice lengths are the unstrained crystal's, and the bare levels the strained film's.", "bare_work_function_eV": 4.74}, "fit": "4 cells of W₂C(010) on 4 of Ta₂Ni(101), with [001] along [1-1-1], in 96.6 Å² and 180 atoms; the film is strained by +3.1% and −4.1% in the plane and +0.2% along its normal", "values": {"work_of_separation_J_per_m2": 5.78, "shortest_distance_across_A": 1.96, "contact_potential_eV": 0.3}, "standard_errors": {"work_of_separation_J_per_m2": 0.16, "contact_potential_eV": 0.17, "shortest_distance_across_A": 0.06}, "definitions": {"work_of_separation_J_per_m2": "The energy to part the interface into two relaxed slabs, with the film still strained.", "shortest_distance_across_A": "The shortest distance between an atom of the substrate and one of the film.", "contact_potential_eV": "The film's work function less the substrate's, on the bare faces that join.", "standard_errors": "Rough allowances for tied endings, a field in a slab, charge in r²SCAN's bands or a semimetal's gap on the k-mesh. They aren't statistical, and leave out the method's own error."}, "search": ["the learned potential PET-MAD, with D3's dispersion, relaxed 48 placings of 6 pairs of endings, and has a work of separation of 5.94 J/m² for this one", "Ta₂Ni ends, before relaxing and in one cell of its face, in Ta, Ni at 0.3 Å, Ta at 0.7 Å, Ta at 1.9 Å", "W₂C ends, before relaxing and in one cell of its face, in W₂C, W₂C at 1.6 Å"], "other_endings": ["in the same DFT with W₂C ending in W₂C, W₂C at 1.5 Å, which ranks 0.35 J/m² behind: contact potential −0.04 eV and work of separation 5.45 J/m², with a bare work function of 4.40 eV for W₂C and C–Ta nearest across (its joined cell's furthest atom, of Ta, moved 0.88 Å)", "in the same DFT with Ta₂Ni ending in Ni, Ta at 0.3 Å, Ta at 1.6 Å, Ni at 1.9 Å and W₂C ending in W₂C, W₂C at 1.5 Å, which ranks 0.51 J/m² behind: contact potential +0.42 eV and work of separation 5.54 J/m², with a bare work function of 3.98 eV for Ta₂Ni, a bare work function of 4.40 eV for W₂C and C–Ni nearest across (its joined cell's furthest atom, of Ni, moved 2.74 Å; less sure, for a rearranged joined cell and a rearranged bare slab)", "another pair of endings ties with the first, in this ranking or in the potential's alone, so its values could have come first"], "bonding": "shortest distance across 1.96 Å (C–Ni, the film's atom first); contacts within 1.17 times their covalent radii and 0.7 Å of both atoms' shortest: C–Ni 2.1 per nm² at 1.96–2.07 Å, C–Ta 7.2 per nm² at 2.14–2.46 Å, W–Ni 5.2 per nm² at 2.36–2.89 Å, W–Ta 15.5 per nm² at 2.57–3.30 Å", "structure": {"cell_A": [[4.985, 0.0, 0.0], [-0.302, 19.382, 0.0], [0.0, 0.0, 38.4]], "symbols": "Ta Ni Ta Ta Ni Ta Ta Ni Ta Ta Ni Ta Ta Ni Ta Ta Ni Ta Ta Ni Ta Ta Ni Ta Ta Ni Ta Ta Ni Ta Ta Ni Ta Ta Ni Ta Ta Ni Ta Ta Ni Ta Ta Ni Ta Ta Ni Ta Ta Ni Ta Ta Ni Ta Ta Ni Ta Ta Ni Ta Ta Ni Ta Ta Ni Ta Ta Ni Ta Ta Ni Ta Ta Ni Ta Ta Ni Ta Ta Ni Ta Ta Ni Ta C W W W W C C W W W W C C W W W W C C W W W W C C W W W W C C W W W W C C W W W W C C W W W W C C W W W W C C W W W W C C W W W W C C W W W W C C W W W W C C W W W W C C W W W W C C W W W W C", "substrate_atoms": 84, "positions_from_the_learned_potential_A": [[4.05, 0.55, 7.14], [1.56, 1.14, 7.27], [2.79, 3.41, 7.75], [0.21, 2.84, 8.84], [0.32, 0.24, 9.2], [2.77, 0.94, 9.51], [2.79, 3.42, 10.73], [0.29, 4.16, 11.07], [0.4, 1.57, 11.43], [2.82, 0.97, 12.61], [4.1, 3.23, 12.96], [1.6, 3.94, 13.31], [0.51, 1.58, 14.52], [3.04, 2.27, 14.85], [4.32, 4.54, 15.24], [1.83, 3.83, 16.34], [1.97, 1.31, 16.76], [4.45, 2.15, 17.16], [4.01, 4.58, 18.83], [0.8, 0.32, 18.52], [2.13, 2.46, 19.02], [0.24, 5.39, 7.14], [2.73, 5.98, 7.27], [3.96, 8.25, 7.75], [1.38, 7.68, 8.84], [1.49, 5.09, 9.2], [3.94, 5.78, 9.51], [3.96, 8.27, 10.73], [1.46, 9.0, 11.07], [1.57, 6.41, 11.43], [3.99, 5.82, 12.61], [0.28, 8.07, 12.96], [2.78, 8.78, 13.31], [1.56, 6.45, 14.54], [4.03, 7.13, 14.88], [0.25, 9.39, 15.21], [2.64, 8.82, 16.44], [2.82, 6.17, 16.75], [0.14, 7.06, 17.15], [4.79, 9.41, 18.72], [1.32, 5.16, 18.29], [2.53, 7.36, 18.98], [1.41, 10.24, 7.14], [3.9, 10.83, 7.27], [0.15, 13.1, 7.75], [2.55, 12.53, 8.84], [2.66, 9.93, 9.2], [0.13, 10.63, 9.51], [0.15, 13.11, 10.73], [2.63, 13.85, 11.07], [2.74, 11.26, 11.43], [0.17, 10.66, 12.61], [1.45, 12.92, 12.96], [3.95, 13.63, 13.31], [2.69, 11.27, 14.52], [0.16, 11.97, 14.84], [1.47, 14.24, 15.15], [3.83, 13.65, 16.41], [3.83, 11.08, 16.82], [1.26, 11.67, 17.02], [1.28, 14.15, 18.02], [2.37, 10.21, 18.61], [3.27, 12.59, 19.12], [2.58, 15.08, 7.14], [0.08, 15.67, 7.27], [1.32, 17.94, 7.75], [3.72, 17.37, 8.84], [3.83, 14.78, 9.2], [1.3, 15.47, 9.51], [1.32, 17.96, 10.73], [3.8, 18.7, 11.07], [3.91, 16.1, 11.43], [1.34, 15.51, 12.61], [2.62, 17.76, 12.96], [0.13, 18.48, 13.31], [3.98, 16.12, 14.47], [1.49, 16.84, 14.84], [2.86, 19.09, 15.19], [0.33, 18.48, 16.4], [0.32, 15.97, 16.78], [2.94, 16.61, 16.93], [3.17, 19.15, 18.55], [3.89, 15.08, 18.83], [1.48, 16.9, 19.09], [0.82, 1.03, 31.26], [3.86, 19.36, 30.98], [2.46, 2.07, 30.98], [1.37, 19.24, 29.62], [-0.03, 2.2, 29.62], [3.05, 17.98, 29.62], [0.56, 17.99, 28.13], [2.47, 2.2, 28.09], [3.86, 19.23, 28.1], [-0.01, 2.28, 26.59], [1.36, 19.16, 26.59], [3.32, 1.03, 26.56], [0.79, 1.05, 25.11], [3.82, 19.17, 25.06], [2.47, 2.28, 25.07], [1.29, 19.24, 23.6], [4.92, 2.22, 23.56], [2.98, 18.02, 23.54], [0.4, 18.04, 22.14], [2.4, 2.25, 22.02], [3.72, 19.32, 22.02], [4.8, 2.28, 20.49], [1.23, 19.28, 20.7], [3.18, 1.06, 20.38], [0.74, 5.88, 31.26], [4.09, 4.83, 30.98], [2.39, 6.92, 30.98], [1.6, 4.7, 29.62], [-0.1, 7.05, 29.62], [3.28, 3.45, 29.62], [0.78, 3.45, 28.13], [2.39, 7.05, 28.09], [4.08, 4.7, 28.1], [-0.09, 7.12, 26.59], [1.58, 4.62, 26.59], [3.24, 5.87, 26.56], [0.76, 5.87, 25.1], [4.07, 4.63, 25.06], [2.42, 7.11, 25.06], [1.57, 4.69, 23.56], [-0.05, 7.05, 23.56], [3.25, 3.47, 23.52], [0.72, 3.44, 22.03], [2.5, 7.04, 22.01], [4.07, 4.71, 22.0], [0.04, 7.08, 20.46], [1.62, 4.71, 20.63], [3.32, 5.89, 20.39], [0.67, 10.72, 31.26], [4.02, 9.67, 30.98], [2.31, 11.77, 30.98], [1.52, 9.55, 29.62], [-0.18, 11.89, 29.62], [3.2, 8.29, 29.62], [0.71, 8.3, 28.13], [2.32, 11.9, 28.09], [4.01, 9.54, 28.1], [-0.16, 11.97, 26.59], [1.51, 9.47, 26.59], [3.16, 10.72, 26.56], [0.7, 10.73, 25.09], [4.03, 9.47, 25.07], [2.37, 11.96, 25.03], [1.59, 9.51, 23.61], [-0.1, 11.9, 23.52], [3.27, 8.29, 23.53], [0.79, 8.22, 22.07], [2.56, 11.91, 21.92], [4.15, 9.54, 22.02], [0.31, 11.73, 20.47], [1.79, 9.44, 20.74], [3.48, 10.64, 20.28], [0.59, 15.57, 31.26], [3.94, 14.52, 30.98], [2.24, 16.61, 30.98], [1.45, 14.39, 29.62], [-0.25, 16.74, 29.62], [3.12, 13.14, 29.62], [0.63, 13.14, 28.13], [2.24, 16.74, 28.09], [3.93, 14.39, 28.1], [-0.24, 16.82, 26.59], [1.43, 14.31, 26.59], [3.09, 15.57, 26.56], [0.58, 15.54, 25.08], [3.92, 14.31, 25.03], [2.22, 16.8, 25.09], [1.44, 14.36, 23.53], [4.65, 16.74, 23.6], [3.17, 13.16, 23.48], [0.68, 13.07, 22.03], [2.09, 16.8, 22.11], [3.88, 14.42, 21.9], [4.42, 16.94, 20.66], [1.29, 14.45, 20.66], [2.88, 15.68, 20.4]], "relaxed_positions_A": [[4.05, 0.55, 7.14], [1.56, 1.14, 7.27], [2.79, 3.41, 7.75], [0.21, 2.84, 8.84], [0.32, 0.24, 9.2], [2.77, 0.94, 9.51], [2.79, 3.42, 10.73], [0.29, 4.16, 11.07], [0.4, 1.57, 11.43], [2.82, 0.97, 12.61], [4.1, 3.23, 12.96], [1.6, 3.94, 13.31], [0.55, 1.58, 14.55], [3.09, 2.28, 14.86], [4.37, 4.57, 15.26], [1.91, 3.82, 16.34], [2.02, 1.33, 16.77], [4.5, 2.23, 17.19], [3.94, 4.64, 18.82], [0.76, 0.36, 18.53], [2.15, 2.48, 19.05], [0.24, 5.39, 7.14], [2.73, 5.98, 7.27], [3.96, 8.25, 7.75], [1.38, 7.68, 8.84], [1.49, 5.09, 9.2], [3.94, 5.78, 9.51], [3.96, 8.27, 10.73], [1.46, 9.0, 11.07], [1.57, 6.41, 11.43], [3.99, 5.82, 12.61], [0.28, 8.07, 12.96], [2.78, 8.78, 13.31], [1.56, 6.46, 14.56], [4.04, 7.15, 14.88], [0.26, 9.42, 15.23], [2.64, 8.83, 16.44], [2.79, 6.21, 16.76], [0.1, 7.1, 17.17], [4.81, 9.43, 18.73], [1.22, 5.15, 18.21], [2.48, 7.37, 19.01], [1.41, 10.24, 7.14], [3.9, 10.83, 7.27], [0.15, 13.1, 7.75], [2.55, 12.53, 8.84], [2.66, 9.93, 9.2], [0.13, 10.63, 9.51], [0.15, 13.11, 10.73], [2.63, 13.85, 11.07], [2.74, 11.26, 11.43], [0.17, 10.66, 12.61], [1.45, 12.92, 12.96], [3.95, 13.63, 13.31], [2.71, 11.27, 14.52], [0.17, 11.99, 14.85], [1.51, 14.24, 15.17], [3.85, 13.66, 16.46], [3.87, 11.11, 16.84], [1.28, 11.7, 17.03], [1.36, 14.22, 18.04], [2.42, 10.23, 18.59], [3.2, 12.6, 19.16], [2.58, 15.08, 7.14], [0.08, 15.67, 7.27], [1.32, 17.94, 7.75], [3.72, 17.37, 8.84], [3.83, 14.78, 9.2], [1.3, 15.47, 9.51], [1.32, 17.96, 10.73], [3.8, 18.7, 11.07], [3.91, 16.1, 11.43], [1.34, 15.51, 12.61], [2.62, 17.76, 12.96], [0.13, 18.48, 13.31], [4.01, 16.12, 14.45], [1.53, 16.84, 14.85], [2.9, 19.1, 15.19], [0.4, 18.5, 16.42], [0.34, 15.98, 16.77], [3.0, 16.64, 16.95], [3.13, 19.21, 18.45], [3.95, 15.06, 18.88], [1.5, 16.93, 19.08], [0.82, 1.07, 31.29], [3.86, 19.4, 31.0], [2.46, 2.11, 31.0], [1.37, 19.27, 29.65], [-0.03, 2.24, 29.65], [3.05, 18.02, 29.64], [0.56, 18.02, 28.15], [2.47, 2.24, 28.12], [3.86, 19.27, 28.12], [-0.01, 2.31, 26.61], [1.36, 19.19, 26.61], [3.32, 1.06, 26.58], [0.8, 1.09, 25.13], [3.84, 19.22, 25.1], [2.46, 2.31, 25.1], [1.32, 19.28, 23.61], [4.92, 2.24, 23.56], [2.99, 18.05, 23.57], [0.43, 18.07, 22.17], [2.41, 2.29, 22.02], [3.75, 19.35, 22.05], [4.81, 2.29, 20.48], [1.26, 19.29, 20.72], [3.2, 1.05, 20.38], [0.74, 5.91, 31.29], [4.09, 4.86, 31.0], [2.39, 6.95, 31.0], [1.6, 4.74, 29.65], [-0.1, 7.08, 29.65], [3.28, 3.48, 29.64], [0.78, 3.49, 28.15], [2.39, 7.08, 28.12], [4.08, 4.73, 28.12], [-0.09, 7.16, 26.61], [1.58, 4.66, 26.61], [3.24, 5.91, 26.58], [0.76, 5.9, 25.13], [4.08, 4.67, 25.09], [2.41, 7.14, 25.09], [1.58, 4.73, 23.56], [-0.06, 7.07, 23.56], [3.26, 3.5, 23.54], [0.72, 3.46, 22.04], [2.48, 7.06, 22.04], [4.07, 4.72, 22.0], [0.01, 7.12, 20.46], [1.57, 4.75, 20.61], [3.29, 5.92, 20.41], [0.67, 10.76, 31.29], [4.02, 9.71, 31.0], [2.31, 11.8, 31.0], [1.52, 9.58, 29.65], [-0.18, 11.93, 29.65], [3.2, 8.33, 29.64], [0.71, 8.33, 28.15], [2.32, 11.93, 28.12], [4.01, 9.58, 28.12], [-0.16, 12.0, 26.61], [1.51, 9.5, 26.61], [3.16, 10.75, 26.58], [0.69, 10.76, 25.11], [4.04, 9.5, 25.1], [2.36, 11.98, 25.08], [1.58, 9.54, 23.6], [-0.14, 11.91, 23.53], [3.27, 8.32, 23.54], [0.78, 8.24, 22.08], [2.5, 11.96, 21.96], [4.15, 9.56, 22.04], [0.25, 11.76, 20.52], [1.76, 9.48, 20.73], [3.44, 10.68, 20.34], [0.59, 15.6, 31.29], [3.94, 14.55, 31.0], [2.24, 16.65, 31.0], [1.45, 14.43, 29.65], [-0.25, 16.77, 29.65], [3.12, 13.17, 29.64], [0.63, 13.18, 28.15], [2.24, 16.78, 28.12], [3.93, 14.42, 28.12], [-0.24, 16.85, 26.61], [1.43, 14.35, 26.61], [3.09, 15.6, 26.58], [0.59, 15.58, 25.1], [3.92, 14.36, 25.08], [2.22, 16.84, 25.11], [1.46, 14.41, 23.55], [4.65, 16.77, 23.6], [3.16, 13.19, 23.53], [0.66, 13.11, 22.05], [2.1, 16.82, 22.11], [3.89, 14.42, 21.93], [4.47, 16.93, 20.68], [1.28, 14.53, 20.67], [2.9, 15.71, 20.41]], "largest_force_eV_per_A": 0.052}, "run_times": ["structure search with the learned potential PET-MAD and D3 (180 atoms): 468 s on 16 vCPUs (AMD EPYC).", "r²SCAN+rVV10 relaxation of a slab in our DFT code, 7 runs (84 to 180 atoms): 169 to 1,354 s each on 16 vCPUs (AMD EPYC, Intel Xeon).", "r²SCAN+rVV10 single point of a slab in our DFT code, 3 runs (180 atoms): 371 to 395 s each on 60 vCPUs (Intel Xeon).", "r²SCAN+rVV10 single point of a slab in our DFT code, 4 runs (84 to 96 atoms): 109 to 214 s each on 16 vCPUs (AMD EPYC, Intel Xeon)."]}